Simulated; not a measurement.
{"formula": "BaCaHgBi2", "space_group": "Cmc2_1", "property": "electric field gradients and quadrupole couplings", "method": {"name": "r²SCAN+rVV10", "program": "dft", "known_error": "These runs use's own PAW data, which differ from the ground state's."}, "notes": ["Spin–orbit coupling is left out, which can move the gradients at and beside Hg and Bi. In our tests it moved some heavy elements' by next to nothing, and Bi's in Bi₂Se₃ by over half.", "We haven't compared a gradient at Hg with measurement, so the known error doesn't cover it."], "caution": "Some of these results are doubtful; see the notes after them.", "values": {"sites": {"Ba": {"Vzz_1e21_V_per_m2": 2.07, "asymmetry": 0.47, "isotope": "137Ba", "quadrupole_coupling_size_MHz": 11.8, "highest_NQR_line_MHz": 6.13}, "Ca": {"Vzz_1e21_V_per_m2": 0.99, "asymmetry": 0.28, "isotope": "43Ca", "quadrupole_coupling_size_MHz": 0.976, "highest_NQR_line_MHz": 0.207}, "Hg": {"Vzz_1e21_V_per_m2": 13.3, "asymmetry": 0.25, "isotope": "201Hg", "quadrupole_coupling_size_MHz": 124, "highest_NQR_line_MHz": 62.8}, "Bi1": {"Vzz_1e21_V_per_m2": -58.4, "asymmetry": 0.4, "Vzz_axis": "at 86° to its shortest bond (to Hg)", "isotope": "209Bi", "quadrupole_coupling_size_MHz": 596, "highest_NQR_line_MHz": 98.1}, "Bi2": {"Vzz_1e21_V_per_m2": 46.7, "asymmetry": 0.88, "Vzz_axis": "at 19° to its shortest bond (to Hg)", "isotope": "209Bi", "quadrupole_coupling_size_MHz": 477, "highest_NQR_line_MHz": 74.2}}}, "structure": {"cell": {"a": 4.827, "b": 18.833, "c": 7.511}, "sites": [["Ba", "4a", 0, 0.1985, 0], ["Ca", "4a", 0, 0.0146, 0.3159], ["Hg", "4a", 0, 0.4033, 0.1576], ["Bi", "4a", 0, 0.1657, 0.5161], ["Bi", "4a", 0, 0.4378, 0.5475]], "relaxed_in": "r²SCAN+rVV10", "starting_structure": "a calculated one from the Open Quantum Materials Database"}, "ground_state": {"method": "r²SCAN+rVV10", "program": "dft", "energy_above_hull_meV_per_atom": 0, "magnetic_order": "none"}, "notes_on_the_results": {"notes": ["The gradients are for atoms at rest. Vzz is the tensor's principal value of largest size. A coupling is the size of eQVzz/h, for the isotope's tabulated quadrupole moment Q (Stone, IAEA, INDC(NDS)-0833, 2021, and for Bi arXiv:2503.19488). A site's number counts its element's sites in the structure's order.", "By Löwdin's projections in the DFT code, Bi1's p orbital along the axis of Vzz holds 1.47 electrons, and the two across it 1.29 each on average; Bi2's p orbital along the axis of Vzz holds 1.28 electrons, and the two across it 1.40 each on average. These counts move charge from anions to cations, so they compare only between sites with like neighbours, and to about 0.03 electron. In our tests an imbalance of under 0.2 electron followed the gradient poorly.", "At Ba, Ca and Hg, a coarser mesh of k-points may change the gradient by up to a quarter, or by 0.04 × 10²¹ V/m² where it is small.", "Where the asymmetry is near 1, Vzz's sign and axis say little.", "The remaining notes are on the crystal's structure and ground state.", "The ground state's bands, in r²SCAN+rVV10, touch or overlap only slightly, and that functional can close a real gap.", "Spin–orbit coupling takes the ground state's density of states at the Fermi level from 0.00 to 0.03 per eV per atom."]}, "run_times": {"this_property": ["r²SCAN+rVV10 single point with electric field gradients (10 atoms, 1,296 k-points): 5.5 min on 4 vCPUs (Intel Xeon).", "r²SCAN+rVV10 single point with electric field gradients on a coarser k-mesh as a check (10 atoms, 648 k-points): 1.8 min on 4 vCPUs (Intel Xeon).", "r²SCAN+rVV10 single point (10 atoms, 320 k-points): 39 s on 16 vCPUs (Intel Xeon).", "Together these used 39 vCPU-minutes."]}}